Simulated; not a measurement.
{"material": "amorphous SiO₂/largely crystalline HfO₂ with an oxide layer of 50% Be and 50% Ti", "family": "dipole layers between amorphous silica and largely crystalline hafnia", "design": {"dopant": "Ti", "codopant": "Be", "share": 50}, "added_cations_1e14_per_cm2": {"Be": 3.63, "Ti": 3.63}, "method": "Learned potentials made this structure. NEP89 quenched the two films, and PET-MAD relaxed them, and then, with every mass set to 25 u, melted the middle of the stack at 5000 K, held it at 3200 K for 4.5 ps, cooled it to 1400 K in 9 ps and then to 100 K, and relaxed it. r²SCAN at 500 eV (PAW, Γ point, dipole correction) then relaxed it for up to 12 steps, towards 0.12 eV/Å. Atoms tagged 0 stayed where the potentials put them, and those tagged 2 moved as one body. The undoped stacks' and crystalline oxides' values were calculated beforehand in the DFT code, with the same PAW files. A threshold shift is the vacuum step of a blank, which is the same stack with a layer of HfO₂, less this stack's.", "check_against_measurements": "This method missed its check: for six elements, differences between mean shifts were 0.32 V off, where 0.25 was allowed and predicting no change gives 0.44. That supports a large change's direction, and not its size. The other quantities are unchecked. No measured shift was compared for Be. Measured with Ti alone, in other stacks: about +0.25 V for 1 nm of its oxide (Maeng et al., Applied Physics Letters 96, 082905, 2010).", "limits": "There is no silicon channel, gate metal or fixed charge, and the layer was put at the interface by hand. The potentials have no explicit long-range electrostatics. PET-MAD's energies favour large dipoles more than r²SCAN's do, so it probably exaggerates differences between layers. The slab's free faces can set its gap. The melt's height is fixed by an assumed volume for each oxide, which the added thickness mostly repeats.", "note": "This is one small glass. Its step scatters from glass to glass by 0.6 to 1.2 V, depending on the layer, so only the mean of many is a prediction. A state's shares are as the DFT code divides it among the atoms, and another division would give other shares.", "zero_of_the_shifts": "The blank only adds HfO₂ to HfO₂, which should shift nothing, yet its vacuum step lies 0.26 ± 0.05 V from that of the stack with no layer, for an unknown cause. So the zero of these shifts is unsure by about that much, and those from the blank were mostly more negative than the measured ones.", "threshold_shift_of_all_cells_V": {"mean": 0.081, "standard_error": 0.068, "cells": 128, "mean_from_the_stack_with_no_layer": 0.345}, "r2SCAN": {"vacuum_step_hafnia_less_silica_eV": -2.072, "slab_gap_eV": 3.093, "highest_filled_state_shares": {"Si": 0.03, "O": 0.95, "Hf": 0.0, "Be": 0.01, "Ti": 0.0}, "lowest_empty_state_shares": {"Si": 0.0, "O": 0.21, "Hf": 0.04, "Be": 0.0, "Ti": 0.74}, "threshold_shift_V": 0.528, "largest_force_left_eV_per_angstrom": 0.072, "dopants": {"Be": {"effective_coordination_number": 2.91, "oxygen_bond_angstrom": 1.539, "share_of_its_oxygens_on_Si": 0.5, "share_of_its_oxygens_on_Hf": 0.42}, "Ti": {"effective_coordination_number": 4.57, "oxygen_bond_angstrom": 1.898, "share_of_its_oxygens_on_Si": 0.32, "share_of_its_oxygens_on_Hf": 0.63}}, "Si_O_Si_bridges": 40, "oxygens_on_one_Si": 16, "O_O_bonds": 0}, "structure_from_the_learned_potentials": {"cell_angstrom": [10.5, 10.5, 28.0], "elements": "Si O Si Si Si O O O O Si O O Si O O O O O Si O O Si O O Si Si O Si O Si O O O O Si O O Si O Si O O O Si Si O Si Si Si O Si O O O Si O O O O O O O O Si O O O O O Si O O Hf O Hf O O O O O O Hf O O O Hf Hf O Hf O O Hf Hf Hf O O Hf O Hf O O Hf Hf Hf O Hf O O O Hf O O Hf Hf Hf O O O O O O Hf O O Hf O O O O O O O O O O Hf O O Hf Hf O O O O O Be Ti O O Be O Ti Ti O O O Be O O Be O O Ti O", "tags": "00001001110001000001110011011001110110111000011011000011100110111100100022121212221221212222211121112112212222112212212112211122222111111211111111111111111111111111", "positions_angstrom": [[8.664, 9.329, 6.146], [10.185, 8.838, 6.085], [7.684, 6.596, 5.999], [7.259, 2.282, 8.425], [9.395, 8.516, 10.733], [2.057, 10.131, 6.067], [5.978, 1.662, 7.631], [3.374, 5.744, 12.179], [5.765, 8.117, 12.783], [2.778, 2.395, 9.01], [9.453, 3.037, 5.152], [3.985, 9.291, 7.542], [4.941, 5.082, 6.172], [0.203, 7.72, 10.077], [10.035, 4.465, 7.401], [1.264, 8.725, 8.13], [8.048, 9.364, 7.666], [1.68, 3.224, 8.198], [7.469, 8.053, 8.465], [5.377, 0.359, 12.464], [3.185, 7.636, 9.359], [4.979, 9.335, 11.983], [6.226, 5.941, 5.656], [8.746, 0.332, 5.535], [5.274, 4.336, 9.076], [4.698, 4.856, 11.943], [8.416, 2.32, 7.309], [8.919, 1.139, 10.833], [4.193, 3.142, 9.163], [5.539, 1.998, 6.085], [4.389, 0.881, 5.815], [0.952, 3.92, 12.469], [1.922, 9.543, 10.599], [7.768, 1.453, 9.718], [3.386, 0.126, 6.856], [2.105, 2.385, 10.513], [0.614, 4.635, 9.935], [2.026, 5.938, 6.019], [8.334, 1.236, 12.348], [8.71, 2.085, 13.685], [6.778, 3.746, 8.915], [6.88, 1.986, 5.162], [7.811, 8.13, 5.397], [4.512, 8.522, 8.843], [0.859, 4.606, 8.315], [10.038, 2.325, 10.753], [0.253, 1.796, 17.831], [1.22, 8.806, 6.509], [0.803, 3.324, 10.942], [5.23, 5.178, 10.447], [9.922, 4.499, 5.772], [8.8, 5.603, 5.377], [1.813, 5.718, 7.62], [5.887, 7.891, 8.324], [1.947, 9.246, 12.192], [7.61, 6.46, 14.706], [10.053, 0.286, 17.849], [4.932, 5.23, 7.775], [3.539, 5.602, 5.554], [9.498, 10.151, 10.548], [1.152, 2.062, 19.17], [0.9, 5.006, 5.256], [4.954, 9.219, 10.326], [1.669, 8.296, 9.584], [8.039, 8.05, 9.953], [5.403, 8.34, 15.549], [4.967, 3.49, 5.861], [1.839, 7.519, 5.766], [1.41, 7.707, 12.406], [8.409, 1.913, 5.738], [7.998, 6.759, 7.613], [3.024, 1.074, 8.1], [6.232, 5.224, 21.322], [7.344, 3.474, 21.032], [3.294, 8.198, 16.167], [10.065, 10.471, 20.834], [8.186, 3.611, 13.561], [7.674, 1.725, 22.846], [3.084, 7.293, 14.432], [4.866, 1.721, 22.798], [10.064, 3.467, 20.83], [3.568, 10.471, 22.421], [8.902, 5.438, 17.785], [2.096, 10.47, 21.029], [7.346, 10.476, 21.032], [9.384, 5.978, 15.561], [0.98, 1.721, 21.311], [4.232, 9.718, 17.39], [0.982, 8.721, 21.314], [2.424, 8.722, 22.844], [2.423, 1.724, 22.837], [8.82, 3.471, 22.419], [0.982, 5.22, 21.312], [5.326, 5.416, 17.587], [9.195, 8.606, 18.768], [5.824, 2.922, 14.424], [6.233, 8.725, 21.32], [1.905, 9.734, 16.345], [8.072, 6.935, 18.812], [4.402, 3.278, 12.166], [4.816, 10.474, 20.838], [2.607, 6.782, 18.943], [8.026, 3.609, 18.715], [8.819, 10.473, 22.421], [7.676, 5.222, 22.848], [3.131, 0.902, 16.739], [10.118, 1.722, 22.79], [4.866, 5.223, 22.797], [2.094, 6.971, 21.03], [6.23, 1.724, 21.321], [5.877, 5.236, 13.048], [3.777, 1.844, 18.302], [3.568, 6.97, 22.422], [3.566, 3.471, 22.421], [0.389, 8.815, 17.52], [10.063, 6.97, 20.83], [4.866, 8.721, 22.794], [4.977, 5.691, 15.547], [2.423, 5.221, 22.843], [1.423, 8.504, 19.222], [7.376, 1.738, 19.227], [8.822, 6.972, 22.422], [7.676, 8.728, 22.848], [4.67, 1.061, 15.48], [2.865, 3.531, 18.833], [2.543, 4.634, 14.562], [4.815, 6.972, 20.837], [10.118, 5.219, 22.787], [4.815, 3.471, 20.839], [2.095, 3.473, 21.026], [10.118, 8.716, 22.79], [6.748, 5.246, 19.239], [1.813, 7.196, 17.103], [6.683, 8.834, 19.176], [1.007, 10.175, 13.053], [8.118, 10.377, 18.913], [6.958, 10.437, 17.172], [7.344, 6.975, 21.037], [6.479, 1.829, 16.077], [4.412, 1.783, 13.434], [6.75, 7.065, 17.36], [6.621, 3.533, 17.219], [3.636, 4.166, 16.977], [1.452, 5.16, 19.166], [9.267, 8.089, 12.262], [1.088, 0.98, 13.695], [5.962, 6.925, 14.239], [0.182, 6.428, 14.047], [8.026, 1.42, 15.011], [3.685, 4.788, 15.577], [4.277, 7.257, 17.764], [1.072, 3.443, 14.302], [5.865, 8.86, 17.316], [2.4, 1.797, 14.074], [9.496, 2.779, 17.745], [3.479, 9.321, 12.656], [6.716, 3.995, 13.668], [9.754, 7.701, 16.378], [10.434, 4.228, 15.386], [10.423, 7.485, 12.947], [10.351, 1.922, 13.92], [1.378, 2.0, 16.67], [2.14, 6.214, 13.432], [4.007, 5.178, 19.154]]}, "structure_after_r2SCAN": {"cell_angstrom": [10.5, 10.5, 28.0], "elements": "Si O Si Si Si O O O O Si O O Si O O O O O Si O O Si O O Si Si O Si O Si O O O O Si O O Si O Si O O O Si Si O Si Si Si O Si O O O Si O O O O O O O O Si O O O O O Si O O Hf O Hf O O O O O O Hf O O O Hf Hf O Hf O O Hf Hf Hf O O Hf O Hf O O Hf Hf Hf O Hf O O O Hf O O Hf Hf Hf O O O O O O Hf O O Hf O O O O O O O O O O Hf O O Hf Hf O O O O O Be Ti O O Be O Ti Ti O O O Be O O Be O O Ti O", "tags": "00001001110001000001110011011001110110111000011011000011100110111100100022121212221221212222211121112112212222112212212112211122222111111211111111111111111111111111", "positions_angstrom": [[8.664, 9.329, 6.146], [10.185, 8.838, 6.085], [7.684, 6.596, 5.999], [7.259, 2.282, 8.425], [9.421, 8.54, 10.703], [2.057, 10.131, 6.067], [5.978, 1.662, 7.631], [3.429, 5.698, 12.014], [5.826, 8.128, 12.59], [2.794, 2.4, 8.995], [9.453, 3.037, 5.152], [3.985, 9.291, 7.542], [4.941, 5.082, 6.172], [0.233, 7.736, 10.076], [10.035, 4.465, 7.401], [1.264, 8.725, 8.13], [8.048, 9.364, 7.666], [1.68, 3.224, 8.198], [7.469, 8.053, 8.465], [5.578, 0.383, 12.304], [3.199, 7.636, 9.381], [5.07, 9.391, 11.877], [6.226, 5.941, 5.656], [8.746, 0.332, 5.535], [5.302, 4.327, 9.035], [4.788, 4.855, 11.823], [8.416, 2.32, 7.309], [8.964, 1.148, 10.79], [4.212, 3.145, 9.152], [5.539, 1.998, 6.085], [4.389, 0.881, 5.815], [1.045, 3.902, 12.455], [1.973, 9.603, 10.542], [7.773, 1.467, 9.724], [3.386, 0.126, 6.856], [2.14, 2.382, 10.506], [0.64, 4.644, 9.939], [2.026, 5.938, 6.019], [8.421, 1.228, 12.322], [8.849, 2.121, 13.606], [6.806, 3.753, 8.888], [6.88, 1.986, 5.162], [7.811, 8.13, 5.397], [4.512, 8.522, 8.843], [0.859, 4.606, 8.315], [10.077, 2.336, 10.72], [0.367, 1.875, 17.54], [1.22, 8.806, 6.509], [0.844, 3.327, 10.93], [5.313, 5.233, 10.355], [9.922, 4.499, 5.772], [8.8, 5.603, 5.377], [1.813, 5.718, 7.62], [5.887, 7.891, 8.324], [2.043, 9.301, 12.127], [7.728, 6.485, 14.481], [10.185, 0.361, 17.536], [4.932, 5.23, 7.775], [3.539, 5.602, 5.554], [9.535, 10.166, 10.484], [1.304, 2.098, 18.857], [0.9, 5.006, 5.256], [4.958, 9.301, 10.248], [1.692, 8.315, 9.577], [8.057, 8.054, 9.951], [5.509, 8.375, 15.29], [4.967, 3.49, 5.861], [1.839, 7.519, 5.766], [1.543, 7.747, 12.301], [8.409, 1.913, 5.738], [7.998, 6.759, 7.613], [3.024, 1.074, 8.1], [6.383, 5.283, 21.012], [7.495, 3.533, 20.722], [3.401, 8.266, 15.877], [10.216, 10.531, 20.524], [8.344, 3.655, 13.45], [7.826, 1.784, 22.536], [3.242, 7.24, 14.214], [5.017, 1.781, 22.488], [10.215, 3.526, 20.52], [3.719, 10.53, 22.111], [9.009, 5.478, 17.531], [2.247, 10.53, 20.719], [7.497, 10.535, 20.722], [9.464, 6.006, 15.371], [1.132, 1.78, 21.001], [4.32, 9.791, 17.074], [1.133, 8.78, 21.004], [2.575, 8.782, 22.533], [2.574, 1.783, 22.527], [8.971, 3.531, 22.109], [1.133, 5.279, 21.002], [5.472, 5.48, 17.331], [9.331, 8.702, 18.533], [5.975, 2.936, 14.236], [6.384, 8.785, 21.01], [1.994, 9.803, 16.04], [8.21, 7.028, 18.513], [4.508, 3.279, 12.034], [4.967, 10.533, 20.528], [2.723, 6.835, 18.63], [8.136, 3.685, 18.467], [8.97, 10.533, 22.111], [7.828, 5.282, 22.538], [3.21, 0.975, 16.345], [10.269, 1.782, 22.48], [5.018, 5.282, 22.486], [2.245, 7.03, 20.72], [6.381, 1.784, 21.011], [5.995, 5.236, 12.884], [3.882, 1.904, 17.915], [3.72, 7.03, 22.112], [3.717, 3.53, 22.111], [0.501, 8.888, 17.235], [10.214, 7.03, 20.52], [5.017, 8.78, 22.483], [5.129, 5.723, 15.304], [2.574, 5.28, 22.532], [1.551, 8.568, 18.92], [7.432, 1.798, 18.903], [8.973, 7.031, 22.112], [7.827, 8.787, 22.537], [4.861, 1.038, 15.233], [3.026, 3.584, 18.554], [2.654, 4.634, 14.415], [4.966, 7.031, 20.527], [10.269, 5.279, 22.477], [4.966, 3.531, 20.528], [2.246, 3.532, 20.715], [10.269, 8.776, 22.48], [6.885, 5.338, 18.965], [1.919, 7.269, 16.807], [6.816, 8.884, 18.885], [1.076, 10.164, 13.021], [8.236, 10.442, 18.61], [7.066, 10.467, 16.908], [7.495, 7.034, 20.727], [6.584, 1.885, 15.922], [4.564, 1.763, 13.263], [6.87, 7.125, 17.08], [6.731, 3.648, 16.977], [3.782, 4.232, 16.732], [1.59, 5.204, 18.856], [9.344, 8.141, 12.243], [1.213, 0.968, 13.659], [6.077, 6.938, 14.026], [0.294, 6.435, 13.893], [8.188, 1.499, 14.959], [3.848, 4.828, 15.338], [4.392, 7.333, 17.478], [1.184, 3.419, 14.32], [5.947, 8.915, 17.04], [2.578, 1.708, 14.056], [9.595, 2.832, 17.522], [3.577, 9.487, 12.601], [6.859, 4.021, 13.502], [9.806, 7.736, 16.192], [10.529, 4.267, 15.295], [10.545, 7.533, 12.84], [10.485, 1.925, 13.847], [1.446, 2.146, 16.341], [2.217, 6.174, 13.262], [4.143, 5.249, 18.892]]}, "run_times": ["melt and quench of 2 cells with the learned potential PET-MAD, 64 runs (164 atoms): 2,217 to 6,527 s each on 4 vCPUs (AMD EPYC, Intel Xeon).", "r²SCAN relaxation, 128 runs (164 atoms): 104 to 839 s each on 16 vCPUs (AMD EPYC, Intel Xeon).", "HSE06 single point, 4 runs (164 atoms): 380 to 562 s each on 16 vCPUs (AMD EPYC)."]}